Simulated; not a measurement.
{"formula": "C18H14BrN3O2", "space_group": "P-1", "property": "spin–orbit splittings at the band edges", "method": {"name": "r²SCAN with spin–orbit coupling", "program": "dft", "known_error": "In our tests on 11 semiconductors with no atom heavier than tellurium, r²SCAN's split-off energies were typically 5% under the measured ones (in Carrier and Wei, arXiv:cond-mat/0403409), while its gaps are usually too narrow, and its spin splittings have had only one test against measurement (Sakano et al., arXiv:1205.3005)."}, "notes": ["The bands, and so the gap, were made self-consistent with spin–orbit coupling, with no atom moved.", "The crystal has an inversion, which with time reversal keeps every level twofold, so no band's spins are split.", "Coordinates of k are in the reciprocal axes of the conventional cell."], "caution": "The crystal's structure or ground state is in some doubt; see the notes after the results.", "values": {"r²SCAN_gap_without_the_coupling_eV": 1.75, "r²SCAN_gap_with_the_coupling_eV": 1.75, "valence_top_at": "near k = (0.17, 0, −0.33)", "conduction_bottom_at": "zone-boundary point k = (0.5, 0.5, 0.5)", "valence_spin_splitting_meV": 0, "valence_spin_splitting_coefficient_α_eV_Å": 0, "conduction_spin_splitting_meV": 0, "conduction_spin_splitting_coefficient_α_eV_Å": 0}, "structure": {"cell": {"a": 8.092, "b": 10.317, "c": 10.649, "alpha": 61.93, "beta": 79.14, "gamma": 71.66}, "sites": [["C", "2i", 0.0128, 0.0217, 0.2429], ["C", "2i", 0.0414, 0.5501, 0.6478], ["C", "2i", 0.0945, 0.3977, 0.745], ["C", "2i", 0.1143, 0.7443, 0.3928], ["C", "2i", 0.1314, 0.6006, 0.5161], ["C", "2i", 0.1298, 0.863, 0.7223], ["C", "2i", 0.1875, 0.9547, 0.5693], ["C", "2i", 0.2363, 0.2999, 0.71], ["C", "2i", 0.2306, 0.4688, 0.0169], ["C", "2i", 0.247, 0.7233, 0.2822], ["C", "2i", 0.25, 0.3124, 0.0785], ["C", "2i", 0.2725, 0.4972, 0.4827], ["C", "2i", 0.3047, 0.5296, 0.0772], ["C", "2i", 0.3286, 0.3457, 0.5785], ["C", "2i", 0.3418, 0.2174, 0.2014], ["C", "2i", 0.3968, 0.4345, 0.2011], ["C", "2i", 0.4133, 0.2788, 0.2632], ["C", "2i", 0.4733, 0.5016, 0.2681], ["H", "2i", 0.0077, 0.992, 0.8477], ["H", "2i", 0.0245, 0.3556, 0.847], ["H", "2i", 0.0691, 0.3728, 0.3267], ["H", "2i", 0.0841, 0.772, 0.727], ["H", "2i", 0.1428, 0.0369, 0.2312], ["H", "2i", 0.1591, 0.5422, 0.9206], ["H", "2i", 0.1955, 0.2647, 0.0294], ["H", "2i", 0.2415, 0.8129, 0.7891], ["H", "2i", 0.2936, 0.6508, 0.0287], ["H", "2i", 0.3574, 0.0957, 0.252], ["H", "2i", 0.438, 0.2665, 0.5544], ["H", "2i", 0.4267, 0.5855, 0.6583], ["H", "2i", 0.4823, 0.2047, 0.3605], ["H", "2i", 0.4686, 0.4089, 0.8133], ["O", "2i", 0.2734, 0.8148, 0.1603], ["O", "2i", 0.2938, 0.9026, 0.4954], ["N", "2i", 0.0087, 0.8768, 0.3753], ["N", "2i", 0.1033, 0.1066, 0.5216], ["N", "2i", 0.3399, 0.5723, 0.3458], ["Br", "2i", 0.3073, 0.0955, 0.8495]], "relaxed_in": "r²SCAN+rVV10", "starting_structure": "a measured one from the Crystallography Open Database"}, "ground_state": {"method": "r²SCAN+rVV10", "program": "dft", "energy_above_hull_meV_per_atom": 266, "magnetic_order": "none"}, "notes_on_the_results": {"notes": ["Without the coupling, neither edge is a threefold level that lies clear of the other bands, so no split-off energy is given.", "The remaining notes are on the crystal's structure and ground state.", "In our tests on crystals of molecules, so narrow a gap in r²SCAN+rVV10 was typically 25 to 40% narrower than HSE06's, which may itself be too narrow."]}, "run_times": {"this_property": ["r²SCAN single point, 2 runs (76 atoms): 11 s (18 k-points) and 25 s (60 k-points) on 16 vCPUs (Intel Xeon).", "r²SCAN single point with band energies, 3 runs (76 atoms, 18 k-points): from 13 s (bands at 39 k-points) to 37 s (bands at 69 k-points) on 16 vCPUs, summing to 82 s.", "r²SCAN+SOC single point with band energies (76 atoms, 18 k-points, with a search for the band edges over many further k-points): 60 s on 16 vCPUs (Intel Xeon).", "Together these used 47 vCPU-minutes."]}}